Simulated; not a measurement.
{"formula": "FeNi2ZnN", "space_group": "P4/mmm", "property": "Bader charges", "method": {"name": "r²SCAN, with Bader's analysis of the density", "program": "our DFT code", "known_error": "In our tests on over 100 crystals, our DFT code's and VASP's mean charges of an element differed by 0.01 e in the median, and by about 0.3 e at most, in perchlorates, where our DFT code's match a calculation with all the electrons."}, "notes": ["A Bader charge is not an oxidation state: in a salt it's usually smaller, and in an alloy it also counts how the atoms share the space.", "Our own script averages the atoms' charges, and gives any maximum of the density on a bond between two like atoms of a non-metal or metalloid to those atoms.", "Electrons between the atoms, as in an electride, count as an atom's unless the density has a maximum there.", "The remaining notes are on the crystal's structure and ground state.", "r²SCAN can give a metal moments that are too large, or that the real one lacks, and can choose the wrong order."], "values": {"mean_charges_e": {"Fe": 0.67, "Ni": 0.25, "Zn": 0.18, "N": -1.34}, "mean_basin_volumes_Å3": {"Fe": 10.5, "Ni": 10.9, "Zn": 12.7, "N": 7.9}}, "structure": {"cell": {"a": 3.76, "c": 3.751}, "sites": [["Fe", "1a", 0, 0, 0], ["Ni", "2e", 0, 0.5, 0.5], ["Zn", "1c", 0.5, 0.5, 0], ["N", "1b", 0, 0, 0.5]], "relaxed_in": "r²SCAN", "starting_structure": "a calculated one from the Alexandria database"}, "ground_state": {"method": "r²SCAN", "program": "our DFT code", "energy_above_hull_meV_per_atom": 21, "magnetic_order": "antiferromagnetic"}, "run_times": {"this_property": ["Our DFT code, r²SCAN single point with Bader charges (10 atoms, 800 k-points, spin-polarised): 36 s on 4 vCPUs (AMD EPYC)."]}}